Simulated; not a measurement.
{"formula": "SrNbO2N", "space_group": "Ima2", "property": "lattice thermal conductivity", "of": {"temperature_K": 300}, "method": {"name": "harmonic phonons by finite displacements in r²SCAN", "program": "Our DFT code for the forces and phonopy 4.13 for the interpolation, with our own scripts for the force constants and sums", "known_error": "In our tests of r²SCAN, 11 of 136 crystals with a measured structure had an imaginary mode, and in 7 crystals whose lowest mode was at 20i to 73i cm⁻¹, VASP's lay within 9 cm⁻¹ of it."}, "notes": ["The remaining notes are on the crystal's structure and ground state.", "The gap in r²SCAN is typically 20 to 30% too narrow, by our tests."], "caution": "Some of these results are doubtful; see the notes after them.", "structure": {"cell": {"a": 7.995, "b": 5.768, "c": 5.832}, "sites": [["Sr", "4a", 0, 0, 0], ["Nb", "4b", 0.25, 0.0134, 0.5003], ["O", "4a", 0, 0, 0.4517], ["O", "4b", 0.25, 0.7204, 0.6688], ["N", "4b", 0.25, 0.2218, 0.7397]], "relaxed_in": "r²SCAN", "starting_structure": "a calculated one from the Open Quantum Materials Database"}, "values": {"conductivity_W_per_m_K": null}, "ground_state": {"method": "r²SCAN", "program": "our DFT code", "energy_above_hull_meV_per_atom": 0, "magnetic_order": "none"}, "notes_on_the_results": {"notes": ["No conductivity was calculated, since the Boltzmann equation needs every phonon to be real.", "There are imaginary modes at 2 of the 5 wavevectors that were calculated. The lowest calculated mode is 83i cm⁻¹ at Γ. It has 70% of its kinetic energy on O, 18% on N and 11% on Sr. O moves furthest. So the crystal would distort at 0 K, unless zero-point motion prevents it. Heat can make such a structure stable, which harmonic phonons can't show."]}, "run_times": {"this_property": ["Our DFT code, r²SCAN single point, 21 runs (10 atoms, 6×6×6 k-mesh): 14 to 33 s each on 4 vCPUs (AMD EPYC), summing to 8.6 min.", "Our DFT code, r²SCAN single point, 58 runs (20 atoms, 108 k-points): 11 to 19 s each on 16 vCPUs (AMD EPYC), summing to 15 min.", "Our DFT code, r²SCAN DFPT permittivity and Born charges with their ground state (10 atoms, 5×5×5 k-mesh, further k-points of its own for the field's response): 20 s on 16 vCPUs (AMD EPYC).", "phonopy, phonon spectrum and thermal properties from given force constants (10 atoms): 5 s on 4 vCPUs (AMD EPYC).", "phonopy, phonon density of states from given force constants (10 atoms): 3 s on 4 vCPUs (AMD EPYC).", "Together these used 4.6 vCPU-hours."]}}